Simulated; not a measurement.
{"formula": "K2H2Se", "space_group": "C2/c", "property": "refractive index and optical absorption", "method": {"name": "r²SCAN by independent particles, moved to HSE06's gap, without excitons, local fields, phonons or spin–orbit coupling", "program": "dft", "known_error": "In our tests on 54 crystals with direct gaps over 1.2 eV, it missed the refractive index measured below the gap by 3% on average, while Abbe numbers were about a quarter too high, and absorption near the edge was often only half the measured."}, "notes": ["Coordinates of k are in the reciprocal axes of the conventional cell.", "The remaining notes are on the crystal's structure and ground state.", "The gap in r²SCAN is typically 20 to 30% too narrow, by our tests."], "structure": {"cell": {"a": 9.573, "b": 5.412, "c": 9.428, "beta": 110.88}, "sites": [["K", "8f", 0.1267, 0.2337, 0.127], ["H", "8f", 0.2216, 0.2986, 0.4805], ["Se", "4e", 0, 0.7276, 0.25]], "relaxed_in": "r²SCAN", "starting_structure": "a calculated one from the Alexandria database"}, "values": {"refractive_index_at_long_wavelengths": 1.82, "electronic_permittivity": 3.29, "refractive_index_at_589_nm": 1.89, "refractive_index_at_589_nm_by_polarisation": {"at 33° from c": 1.85, "along b": 1.9, "at 54° from a": 1.91}, "birefringence_at_long_wavelengths": 0.049, "birefringence_at_589_nm": 0.062, "abbe_number": 16, "onset_of_direct_absorption_at_1_per_μm_eV": 4.56, "onset_above_band_gap_eV": 0.07, "onset_of_direct_absorption_at_10_per_μm_eV": 4.64, "direct_absorption_at_589_nm_per_μm": 0, "efficiency_of_an_ideal_solar_cell_0.5_μm_thick_by_direct_absorption_percent": 0.0}, "ground_state": {"method": "r²SCAN", "program": "dft", "energy_above_hull_meV_per_atom": 0, "magnetic_order": "none"}, "notes_on_the_results": {"notes": ["Every transition is moved up by 0.46 eV, which makes the least direct gap 4.56 eV, as in HSE06. The band gap in HSE06 is 4.49 eV, and without phonons nothing is absorbed between the two.", "The transition across r²SCAN's least direct gap, at the zone-boundary point k = (1, 0, 0), is allowed: its Kane energy 2|p|²/m is 4.24 eV, as a mean over polarisations. That is summed over the 4 transitions within about 0.03 eV of the lowest.", "The polarisations' onsets lie close together: their spread, from where one reaches 1 per μm to where all do, is 0.04 eV.", "Up to 12 eV, the mean ε₂, smoothed by 0.1 eV, has peaks of 6.9 at 4.9 eV, 5.6 at 6.0 eV, 2.6 at 7.5 eV and 4.0 at 8.8 eV.", "The onsets share the error of HSE06's gap. In our tests on crystals other than halides to which it gave 4 to 6 eV, HSE06 missed 14 measured band gaps by 0.4 eV on average, nearly always too narrow, and 28 edges of absorption by as much, either way."]}, "run_times": {"this_property": ["HSE06 single point with band energies (10 atoms, 24 k-points, bands at 7 k-points): 11 s on 16 vCPUs (AMD EPYC).", "r²SCAN single point with independent-particle optics (10 atoms, 75 k-points, 79 bands, k·p interpolation between the k-points): 42 s on 4 vCPUs (AMD EPYC).", "r²SCAN single point with independent-particle optics (10 atoms, 75 k-points, 1 k-point for the optics, 23 empty bands): 17 s on 4 vCPUs (Intel Xeon).", "Together these used 6.9 vCPU-minutes."]}}